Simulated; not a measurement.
{"material": "amorphous Si₆₁Ca₃₉ oxynitride with 9% N", "family": "silicate glasses and oxynitrides", "design": {"base": "Si", "second": "Ca", "second_percent": 39, "third": null, "third_percent": 0, "fourth": null, "fourth_percent": 0, "nitrogen": 9}, "nominal_atomic_percent": {"Ca": 15.35, "N": 5.46, "O": 55.18, "Si": 24.01}, "method": "The learned potential PET-MAD-S 1.6 cooled 6 melts of about 102 atoms (starting temperature 3700 to 4300 K) at 82 to 95 K/ps, with its pressure corrected to DFT's, to 45% of their starting temperature, and then to 300 K in a few ps. r²SCAN+rVV10 then relaxed each glass's atoms and volume at 0 K. Springs kept the hot anions from pairing. So fast a quench leaves more disorder than a real glass has, and the composition may really crystallise or unmix. VASP then calculated the cells in r²SCAN+rVV10 at one k-point, without spin. A cell counts as relaxed if no force is over 0.15 eV/Å. A learned potential proposes how the ions follow a strain or a field, and directions in which it slides are pinned. That can leave one cell's modulus a fifth too high. The moduli are Voigt's averages, an upper bound. Neighbours are counted within 1.32 times the cation's usual distance to its three nearest anions, and their means are over the cations. The mean bond length averages each kind of bond's median. The formation energy is from the elements' crystals and molecules, whose runs had their own cutoff and k-meshes, with no correction. The electrons' responses are plain r²SCAN's. The spectrum is of independent electrons on a finer mesh, with the empty bands raised by HSE06's shift. Tauc's line is fitted where α is 30,000 to 200,000 per cm, and no gap is given where it ends well below the cells' lowest transitions. The index is at 633 nm, from ε∞ in a finite field, with that spectrum's dispersion.", "check_against_measurements": {"summary": "Against measurements on dense films and bulk glasses of oxides and oxynitrides, this method's mean error, and its root-mean-square error in a change, were: density 1% low and 5% (45 cases); Young's modulus 18% low and 21% (29 cases); index 1% high and 3% (34 cases); dielectric constant κ 3% low and 37% (76 cases); Tauc gap 13% low and 23% (31 cases, and 1 with no value). Over amorphous materials of all sorts, they were 1% high and 2% for 50 bond lengths, and 1% high and 13% for 53 coordination numbers. No formation energy or thermal conductivity was compared.", "properties": {"density": {"bar": "met", "least_change_taken_as_resolved": "12%"}, "Young's modulus": {"bar": "missed, with an error in a change of 21% (23% among films), against a bar of 11% and 64% for predicting no change", "least_change_taken_as_resolved": "26%"}, "refractive index": {"bar": "missed, with an error in a change of 4.1% among films, against a bar of 3.5% and 19% for predicting no change", "least_change_taken_as_resolved": "7%"}, "dielectric constant κ": {"bar": "missed, with an error in a change of 37% (45% among films), against a bar of 15% and 90% for predicting no change", "least_change_taken_as_resolved": "57%"}, "Tauc gap": {"bar": "missed, with an error in a change of 23%, against a bar of 9% and 39% for predicting no change", "least_change_taken_as_resolved": "26%"}, "mean bond length": {"bar": "missed, with an error in a change of 2.7% among films, against a bar of 2% and 22% for predicting no change", "least_change_taken_as_resolved": "4%"}, "mean coordination number": {"bar": "missed, with an error in a change of 13% (15% among films), against a bar of 10% and 69% for predicting no change", "least_change_taken_as_resolved": "17%"}}}, "density_g_per_cm3": {"mean": 2.736, "standard_error": 0.023, "cells": 6}, "youngs_modulus_gpa": {"mean": 78.279, "standard_error": 3.189, "cells": 6}, "refractive_index": {"mean": 1.638, "standard_error": 0.005, "cells": 4}, "static_dielectric_constant": {"mean": 7.778, "standard_error": 0.246, "cells": 4}, "tauc_gap_ev": {"mean": 6.003, "standard_error": 0.042, "cells": 4}, "mean_coordination": {"mean": 4.797, "standard_error": 0.054, "cells": 6}, "mean_bond_length_angstrom": {"mean": 2.014, "standard_error": 0.007, "cells": 6}, "formation_energy_ev_per_atom": {"mean": -2.973, "standard_error": 0.011, "cells": 6}, "reuss_lower_bound_on_youngs_modulus_gpa": 67.532, "neighbours": {"Ca": {"N": {"number": 0.532, "median_distance_angstrom": 2.541}, "O": {"number": 5.5, "median_distance_angstrom": 2.385}}, "N": {"Ca": {"number": 1.471, "median_distance_angstrom": 2.541}, "Si": {"number": 2.235, "median_distance_angstrom": 1.681}}, "O": {"Ca": {"number": 1.534, "median_distance_angstrom": 2.385}, "Si": {"number": 1.522, "median_distance_angstrom": 1.637}}, "Si": {"N": {"number": 0.517, "median_distance_angstrom": 1.681}, "O": {"number": 3.49, "median_distance_angstrom": 1.637}}}, "spectrum": {"note": "Near and below the gap it includes the defect states that so fast a quench leaves.", "photon_energy_ev": [5.0, 5.5, 6.0, 6.5, 7.0, 7.5, 8.0, 8.5, 9.0], "epsilon_2": [0.001, 0.008, 0.042, 0.113, 0.264, 0.536, 0.886, 1.387, 1.939]}, "notes_on_the_results": {"remarks": ["HSE06's highest filled and lowest empty levels at Γ, which may be a defect's, lie 5.01, 4.90, 5.30, 5.11 eV apart in the cells. It puts the six levels on each side of the gap 1.08 eV further apart, on average, than r²SCAN does.", "Tauc's line is fitted to the cells' mean r²SCAN spectrum of independent electrons, raised by that much, where α is 30,000 to 200,000 cm⁻¹. α first reaches 10,000 cm⁻¹ at 6.20 eV and 100,000 cm⁻¹ at 7.50 eV.", "The cells' own indices are 1.639, 1.630, 1.651, 1.633, and those cells' mean density is 2.720 g/cm³."]}, "run_times": ["melt and quench on the learned potential PET-MAD-S 1.6 (with VASP's single points, to correct its pressure), 6 runs (97 to 104 atoms): 4,112 to 6,992 s each on 4 vCPUs (AMD EPYC, Intel Xeon).", "r²SCAN+rVV10 relaxation in VASP, 6 runs (97 to 104 atoms): 354 to 1,529 s each on 16 vCPUs (AMD EPYC, Intel Xeon).", "r²SCAN response to a field in VASP, 4 runs (97 to 104 atoms): 1,422 to 2,436 s each on 16 vCPUs (AMD EPYC).", "r²SCAN+rVV10 force constants in VASP, 4 runs (97 to 104 atoms): 440 to 926 s each on 16 vCPUs (Intel Xeon).", "r²SCAN+rVV10 elastic constants in VASP, 6 runs (97 to 104 atoms): 737 to 1,112 s each on 16 vCPUs (AMD EPYC, Intel Xeon).", "HSE06 levels in VASP, 4 runs (97 to 104 atoms): 175 to 219 s each on 16 vCPUs (AMD EPYC, Intel Xeon).", "r²SCAN optical spectrum in VASP, 4 runs (97 to 104 atoms): 517 to 939 s each on 16 vCPUs (AMD EPYC).", "r²SCAN response to a field in VASP (again, by damped steps, as the Born charges had missed their sum rule) (99 atoms): 2,783 s on 16 vCPUs (AMD EPYC)."]}